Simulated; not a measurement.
{"formula": "MnGa2O4", "space_group": "C2/m", "property": "magnetocrystalline anisotropy and orbital moments", "method": {"name": "r²SCAN with spin–orbit coupling, in the projected form, by second variation", "program": "dft", "known_error": "On insulators with first-row d³ or high-spin d⁵ ions in our tests, it missed the measured anisotropy by up to 0.35 meV per magnetic atom. On eight of those in the DFT code, second variation missed by up to 0.13 meV, which was half of that crystal's measured value, and gave the wrong sign for one with a tiny anisotropy. r²SCAN has no unique form for spins that can tilt. On 60 random magnets with small cells, in the DFT code but with older PAW data and coarser k-meshes, the spin–orbit part in its multicollinear form, which we trust less, differed from the projected form's by a median of 21%, and had the other sign for 6. In the projected form, second variation came within 10% of self-consistent runs for 56 of the 58 of those that had both."}, "notes": ["Spin–orbit coupling is added to the collinear state by second variation. In r²SCAN the spin moments within atomic spheres are Mn ±4.20 μB. This calculation leaves out the U, so its moments and gap differ from the ground state's. Without spin–orbit coupling, and on a rough k-mesh, the gap is about 1.6 eV.", "The anisotropy is for 0 K, and includes the dipolar energy.", "The remaining notes are on the crystal's structure and ground state.", "In our tests on oxides of divalent Mn or Ni, the gap in r²SCAN with a U was mostly too narrow, by up to 1.8 eV.", "r²SCAN+U can choose the wrong magnetic order, or give one to a crystal that really has none."], "caution": "Some of these results are doubtful; see the notes after them.", "values": {"anisotropy_constant_MJ_per_m3": 0.081, "anisotropy_energy_meV_per_magnetic_atom": 0.038, "easy_axis": "[0.17 −0.02 1]", "hard_axis": "[0.01 1 0.01]", "direction_is_clear_of_the_known_error": false}, "measured": ["Measured on MnGa2O4 (spinel, Fd-3m): magnetic anisotropy constant -0.0041 MJ/m³ (antiferromagnetic state, derived from spin-reorientation field)."], "structure": {"cell": {"a": 11.183, "b": 2.985, "c": 5.005, "beta": 115.3}, "sites": [["Mn", "2a", 0, 0, 0], ["Ga", "4i", 0.2809, 0, 0.286], ["O", "4i", 0.1422, 0, 0.4578], ["O", "4i", 0.3522, 0, 0.0039]], "relaxed_in": "r²SCAN+U (U = 1.7 eV on Mn)", "starting_structure": "a calculated one from the Alexandria database"}, "ground_state": {"method": "r²SCAN+U", "program": "dft", "energy_above_hull_meV_per_atom": 97, "magnetic_order": "antiferromagnetic"}, "notes_on_the_results": {"notes": ["In the calculated order, spins are opposed in all of the Mn–Mn pairs at 2.98 Å. The real crystal's pattern can be another.", "The easiest direction comes out as [0.17 −0.02 1]. Spins along [1 −0.13 0.11] cost 0.0383 meV per magnetic atom more, and along [0.01 1 0.01], the hardest, 0.1673. The barrier between the first two is K = 0.081 MJ/m³. K is less than semilocal functionals usually miss by in an insulator, so which direction is easier isn't settled. The order has less symmetry than the crystal, and this is for the domain whose spins are reversed by the shortest step along [110] and kept by that along [1 −1 0].", "In meV per magnetic atom, the energy along [1 −0.13 0.11] less that along [0.17 −0.02 1] is made of +0.0304 from spin–orbit coupling in second variation and +0.0079 from the dipolar fields between the atoms (without a sample's shape). Half the change in each element's spin–orbit energy is Mn +0.0216, Ga +0.0030, O +0.0059. That splits what two elements cause together equally between them, and would add up to the first part if second order were exact.", "Orbital moments projected on orthogonalised (Löwdin) atomic orbitals are all under 0.002 μB.", "The dipolar part is summed over the spin density of the run without spin–orbit coupling. It leaves out each atom's field on itself, taking an atom to be all the points that lie nearest to it. With touching spheres as the atoms, it would be +0.0110 meV per magnetic atom, in place of +0.0079.", "In its projected form, r²SCAN sees the spin density only along the direction that is being tested, so a tilt of the spins away from that direction has no exchange field.", "The finest k-mesh has 512 points, with a smearing of 0.05 eV. The directions are compared by their free energies at that smearing. The PAW data and the cutoff, of 594 eV, are the defaults of the DFT code.", "The remaining notes are on the crystal's structure and ground state.", "The crystal lies 97 meV per atom above another structure of this formula, one built by analogy with a form of CoGa₂O₄, in space group Fd-3m."]}, "run_times": {"this_property": ["r²SCAN single point (14 atoms, 64 k-points, spin-polarised): 24 s on 4 vCPUs (Intel Xeon).", "NumPy and SciPy, dipolar sum over the spin density: 10 s on 4 vCPUs (Intel Xeon).", "r²SCAN single point with force-theorem magnetic anisotropy, continued from the converged state, 2 runs (14 atoms, 64 k-points, spin-polarised): 96 s and 7.2 min (512-point k-mesh for the non-self-consistent bands) on 4 vCPUs (Intel Xeon).", "Together these used 38 vCPU-minutes."]}}